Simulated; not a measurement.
{"formula": "CaRe3(OH)3S4·3H2O", "space_group": "P-3", "property": "lattice thermal conductivity", "of": {"temperature_K": 300}, "method": {"name": "the phonons' Boltzmann equation with three-phonon, four-phonon and isotope scattering, and wave-like tunnelling between branches, on forces from r²SCAN+rVV10", "program": "The DFT code, phono3py 4.13 and FourPhonon 1.3, with our own scripts for the force constants", "known_error": "In our tests near 300 K, some in PBEsol, crystals that were too anharmonic for this method or had imaginary modes came out at 0.3 to 4 times the measured value."}, "notes": ["The crystal is taken as perfectly ordered, and any mixing of its elements on one kind of site, as in a solid solution, would usually lower the conductivity, and greatly if their masses differ widely.", "An element's sites are numbered in the order in which the structure lists them.", "Wavevectors q are in the reciprocal axes of the conventional cell.", "The values leave out spin–orbit coupling.", "The remaining notes are on the crystal's structure and ground state.", "The gap in r²SCAN+rVV10 is typically 20 to 30% too narrow, by our tests.", "With spin–orbit coupling a gap in r²SCAN+rVV10 is usually too narrow, so it needn't be nearer the real one than the gap without."], "caution": "Some of these results are doubtful; see the notes after them.", "structure": {"cell": {"a": 8.273, "c": 9.294}, "sites": [["Ca", "2d", "1/3", "2/3", 0.1157], ["Re", "6g", 0.0537, 0.2007, 0.3866], ["O", "6g", 0.1021, 0.4255, 0.2528], ["O", "6g", 0.1326, 0.7293, 0.9716], ["H", "6g", 0.0507, 0.4906, 0.3067], ["H", "6g", 0.136, 0.3262, 0.9621], ["H", "6g", 0.0626, 0.6769, 0.8805], ["S", "2c", 0, 0, 0.1831], ["S", "6g", 0.1025, 0.3763, 0.6043]], "relaxed_in": "r²SCAN+rVV10", "starting_structure": "a calculated one from the Materials Project"}, "values": {"conductivity_W_per_m_K": null}, "ground_state": {"method": "r²SCAN+rVV10", "program": "dft", "energy_above_hull_meV_per_atom": 0, "magnetic_order": "none"}, "notes_on_the_results": {"notes": ["The conductivity isn't settled, since the calculation gives its phonons a mean width of 12.7% of their frequencies, which is too wide for the method, whose limit is 8%. That width may be the method's error, since the crystal has stiff bonds, with phonons up to 3648 cm⁻¹, and where such bonds swing, as in a molecular ion, this method can overstate four-phonon scattering. Without four-phonon scattering, whose calculated rates are unsure once they are so high, the mean width would be 3.1%. The fitted force constants give no imaginary phonon.", "Much of the heat would pass by tunnelling between modes, which this method overestimates in a crystal of weakly bound layers, chains or molecules. The solution itself came to 1.17 W/(m K), as a mean over directions. That and the figures below may be far off, and count as no values. In our tests, crystals that were too anharmonic mostly came out at 0.4 to 0.9 times their measured conductivities, but CuI at 4 times. The force constants were fitted to the forces in 48 randomly displaced supercells, with Born charges found by perturbation theory with r²SCAN.", "By direction, the solution came to 1.18 W/(m K) in the plane of a and b, and 1.15 along c. The lowest isn't settled, since much of it is tunnelling between modes, which this method overestimates across weakly bound layers or chains.", "The heat capacity is 2.14 MJ/(m³ K). In displacements as large as classical thermal motion's, the cubic forces are 16% of the harmonic ones. The strongest bonds set that figure, which says little of a loosely held atom. Over all the modes, most of which carry little heat, the phonons' widths are on average 12.7% of their frequencies, and would be 3.1% without four-phonon scattering. Four-phonon collisions make 22% of the scattering of those that carry the heat.", "Half of the heat is carried by phonons below 30 cm⁻¹, and nine tenths below 60, in a spectrum that reaches 3648 and whose widest gap runs from 1669 to 3147. Half is carried by free paths of over 16 nm, in modes that hold 0.50% of the heat capacity. Half is carried by phonons that are faster than 1.7 km/s, and half by those that live longer than 9.3 ps. These medians follow whichever modes still carry the heat, so more scattering can raise them.", "By frequency, in steps of 20 cm⁻¹ from zero, the shares of the heat are 9, 67, 14, 2, 0, 0, 1, 1, 1 and 1%, with 5% above 200. By branch, counted from the lowest at each wavevector, the first 6 carry 29, 32, 26, 3, 1 and 1%, and the other 132 together 8%.", "These are the 8 modes with the largest shares of the heat on this mesh of 75 wavevectors, each with its number of equivalent wavevectors, its frequency, speed and lifetime, and their joint share: branch 3 at q = (1/5, 0, 0), ×6, 30 cm⁻¹, 2.8 km/s, 13 ps, 15.6%; branch 2 at q = (1/5, 0, 0), ×6, 22 cm⁻¹, 2.4 km/s, 14 ps, 11.4%; branch 1 at q = (1/5, 0, 0), ×6, 13 cm⁻¹, 1.8 km/s, 21 ps, 9.2%; branch 3 at q = (0, 0, 1/3), ×2, 44 cm⁻¹, 2.6 km/s, 10 ps, 5.2%; branch 1 at q = (0, 1/5, 1/3), ×6, 25 cm⁻¹, 1.7 km/s, 10 ps, 5.1%; branch 2 at q = (1/5, 1/5, 0), ×6, 32 cm⁻¹, 2.0 km/s, 8.1 ps, 4.2%; branch 2 at q = (1/5, 0, 1/3), ×6, 30 cm⁻¹, 1.7 km/s, 8.4 ps, 4.1%; branch 1 at q = (1/5, 0, 1/3), ×6, 25 cm⁻¹, 1.9 km/s, 7.1 ps, 4.1%. The modes nearest Γ also stand for the longer waves that the mesh misses, so their shares, and those of the lowest frequencies, depend on the mesh. The four-phonon rates are sampled at random, so the lifetime and share of a mode that is scattered mostly that way can be far off.", "It would be 23% higher without four-phonon scattering, the same with one isotope of each element, and the same by relaxation times, which treat every collision as resisting the flow. Tunnelling between modes gives 45% of it, or 0.53 W/(m K), which is left out of the shares of the heat above. Our own correction for the longest sound waves, which phono3py's mesh samples poorly, gives 13% of the conductivity. In grains of 100 nm, whose walls scatter every phonon, it is 1.04 W/(m K), or 89% as much. That includes 0.53 W/(m K) of tunnelling, which was calculated again with the walls' scattering added to the modes' widths. Of the heat in those grains, tunnelling aside, half is carried below 30 cm⁻¹ and nine tenths below 72, and the lowest three branches carry 83%. Tunnelling isn't calculated again for the mean values without four-phonon scattering and with one isotope of each element, but is held at 0.53 W/(m K).", "By the fitted force constants, the lowest optical mode at Γ is 64 cm⁻¹, with 57% of its kinetic energy on Re, 31% on S (20% on S2 and 11% on S1) and 11% on O; and the lowest mode of the waves that double the cell, at M, is 24 cm⁻¹, with 70% of its kinetic energy on Re, 16% on S (12% on S2) and 10% on O. Under 40 cm⁻¹ the fit can be off by tens of cm⁻¹, and can hide a weak instability. A mode can be low because its atoms are heavy, so these shares needn't show which atom is held most loosely.", "At 300 K its phonons are strongly damped. Heat then also shifts their frequencies, which is left out, and can change the value by a third or more. The widths and the four-phonon share may be too high, and the conductivity too low, since the crystal has stiff bonds, with phonons up to 3648 cm⁻¹, and where such bonds swing, as in a molecular ion, this method can overstate four-phonon scattering. Hydrogen's zero-point motion is large, and its effect on the force constants is left out. In our test, r²SCAN gave LiH 1.5 times its measured conductivity, and NaH 3 times a pressed pellet's.", "A separate calculation of its harmonic spectrum, by frozen waves, found no imaginary mode at its own wavevectors.", "The remaining notes are on the crystal's structure and ground state.", "The crystal's relaxation moved far from the starting structure."]}, "run_times": {"this_property": ["Drawing of randomly displaced supercells: 4 s on 4 vCPUs (AMD EPYC).", "r²SCAN+rVV10 single point, 52 runs: from 8 s (138 atoms, 1 k-point) to 87 s (230 atoms, 4 k-points) on 16 vCPUs, summing to 21 min.", "r²SCAN DFPT permittivity and Born charges with their ground state (46 atoms, 36 k-points, further k-points of its own for the field's response): 61 s on 16 vCPUs (Intel Xeon).", "phono3py and FourPhonon, phonon Boltzmann transport with three-phonon scattering and randomly sampled four-phonon processes, after a fit of force constants to given forces (46 atoms, 75 three-phonon q-points): 7.6 min on 16 vCPUs (AMD EPYC).", "Together these used 7.9 vCPU-hours."]}}